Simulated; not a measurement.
{"formula": "BiI3", "space_group": "R-3", "property": "lattice thermal conductivity", "of": {"temperature_K": 600}, "method": {"name": "the phonons' Boltzmann equation with three-phonon, four-phonon and isotope scattering, and wave-like tunnelling between branches, on forces from r²SCAN+rVV10", "program": "The DFT code, phono3py 4.13 and FourPhonon 1.3, with our own scripts for the force constants", "known_error": "In our tests near 300 K, some in PBEsol, crystals that were too anharmonic for this method or had imaginary modes came out at 0.3 to 4 times the measured value."}, "notes": ["Wavevectors q are in the reciprocal axes of the conventional cell.", "The vibrations are calculated without spin–orbit coupling, which can shift them with such heavy atoms.", "The remaining notes are on the crystal's structure and ground state.", "Without spin–orbit coupling, the gap in r²SCAN+rVV10 of a compound of Pb, Bi or Po can be far wider than the real one, as it is in PbTe and Bi₂Te₃.", "With spin–orbit coupling a gap in r²SCAN+rVV10 is usually too narrow, so it needn't be nearer the real one than the gap without."], "caution": "Some of these results are doubtful; see the notes after them.", "values": {"conductivity_W_per_m_K": null}, "structure": {"cell": {"a": 7.55, "c": 20.871}, "sites": [["Bi", "6c", 0, 0, 0.1666], ["I", "18f", 0.0033, 0.3353, 0.9198]], "relaxed_in": "r²SCAN+rVV10", "starting_structure": "a measured one from the Crystallography Open Database"}, "ground_state": {"method": "r²SCAN+rVV10", "program": "dft", "energy_above_hull_meV_per_atom": 0, "magnetic_order": "none"}, "notes_on_the_results": {"notes": ["The conductivity isn't settled, since in displacements as large as thermal motion's at 600 K the cubic forces are 33.6% of the harmonic ones, and we trust force constants of the lattice at rest only up to 30%. The fitted force constants give no imaginary phonon.", "Its phonons' widths are on average 9.1% of their frequencies, where we trust this perturbation theory only up to 8%. Without four-phonon scattering, whose calculated rates are unsure once they are so high, the mean width would be 6.0%. Much of the heat would pass by tunnelling between modes, which this method overestimates in a crystal of weakly bound layers, chains or molecules. The solution itself came to 0.29 W/(m K), as a mean over directions. That and the figures below may be far off, and count as no values. In our tests, crystals that were too anharmonic mostly came out at 0.4 to 0.9 times their measured conductivities, but CuI at 4 times. The force constants were fitted to the forces in 170 randomly displaced supercells, with Born charges found by perturbation theory with r²SCAN.", "By direction, the solution came to 0.34 W/(m K) in the plane of a and b, and 0.18 along c. The lowest isn't settled, since much of it is tunnelling between modes, which this method overestimates across weakly bound layers or chains.", "The heat capacity is 0.96 MJ/(m³ K). In displacements as large as classical thermal motion's, the cubic forces are 34% of the harmonic ones. The strongest bonds set that figure, which says little of a loosely held atom. Over all the modes, most of which carry little heat, the phonons' widths are on average 9.1% of their frequencies, and would be 6.0% without four-phonon scattering. Four-phonon collisions make 23% of the scattering of those that carry the heat.", "Half of the heat is carried by phonons below 19 cm⁻¹, and nine tenths below 49, in a spectrum that reaches 151 and whose widest gap runs from 72 to 83. Half is carried by free paths of over 5.2 nm, in modes that hold 1.5% of the heat capacity. Half is carried by phonons that are faster than 0.98 km/s, and half by those that live longer than 4.6 ps. These medians follow whichever modes still carry the heat, so more scattering can raise them.", "By frequency, in steps of 20 cm⁻¹ from zero, the shares of the heat are 55, 29, 9, 0, 2 and 2%, with 4% above 120. By branch, counted from the lowest at each wavevector, the first 6 carry 25, 25, 26, 6, 1 and 2%, and the other 18 together 16%.", "These are the 8 modes with the largest shares of the heat on this mesh of 1,089 wavevectors, each with its number of equivalent wavevectors, its frequency, speed and lifetime, and their joint share: branch 3 at q = (1/11, 0, 0), ×6, 10 cm⁻¹, 2.0 km/s, 24 ps, 6.0%; branch 2 at q = (1/11, 0, 0), ×6, 6 cm⁻¹, 1.3 km/s, 34 ps, 3.3%; branch 1 at q = (1/11, 0, 0), ×6, 4 cm⁻¹, 0.93 km/s, 50 ps, 2.5%; branch 1 at q = (1/11, 0, 1/3), ×6, 8 cm⁻¹, 1.2 km/s, 22 ps, 2.0%; branch 1 at q = (0, 1/11, 1/3), ×6, 7 cm⁻¹, 1.2 km/s, 25 ps, 2.0%; branch 2 at q = (1/11, 0, 1/3), ×6, 9 cm⁻¹, 1.2 km/s, 21 ps, 1.7%; branch 2 at q = (0, 1/11, 1/3), ×6, 9 cm⁻¹, 1.2 km/s, 20 ps, 1.7%; branch 3 at q = (1/11, 0, 1/3), ×6, 13 cm⁻¹, 1.8 km/s, 8.7 ps, 1.6%. The modes nearest Γ also stand for the longer waves that the mesh misses, so their shares, and those of the lowest frequencies, depend on the mesh. The four-phonon rates are sampled at random, so the lifetime and share of a mode that is scattered mostly that way can be far off.", "It would be 23% higher without four-phonon scattering, the same with one isotope of each element, and 1% lower by relaxation times, which treat every collision as resisting the flow. Tunnelling between modes gives 34% of it, or 0.10 W/(m K), which is left out of the shares of the heat above. Our own correction for the longest sound waves, which phono3py's mesh samples poorly, gives 7% of the conductivity. In grains of 100 nm, whose walls scatter every phonon, it is 0.27 W/(m K), or 93% as much. That includes 0.10 W/(m K) of tunnelling, which was calculated again with the walls' scattering added to the modes' widths. Of the heat in those grains, tunnelling aside, half is carried below 20 cm⁻¹ and nine tenths below 51, and the lowest three branches carry 74%. Tunnelling isn't calculated again for the mean values without four-phonon scattering and with one isotope of each element, but is held at 0.10 W/(m K).", "By the fitted force constants, the lowest optical mode at Γ is 36 cm⁻¹, with 99% of its kinetic energy on I; and the lowest mode of the waves that double the cell, at q = (0, 0, 3/2), is 16 cm⁻¹, moving the atoms mostly perpendicular to c, with 57% of its kinetic energy on I and 43% on Bi. Under 40 cm⁻¹ the fit can be off by tens of cm⁻¹, and can hide a weak instability. A mode can be low because its atoms are heavy, so these shares needn't show which atom is held most loosely.", "At 600 K its phonons are strongly damped. Heat then also shifts their frequencies, which is left out, and can change the value by a third or more.", "A separate calculation of its harmonic spectrum, by frozen waves, found no imaginary mode at its own wavevectors."]}, "run_times": {"this_property": ["Drawing of randomly displaced supercells: 1 s on 4 vCPUs (AMD EPYC).", "r²SCAN+rVV10 single point, 120 runs: from 13 s (32 atoms, 2 k-points) to 31 s (40 atoms, 2 k-points) on 4 vCPUs (AMD EPYC), summing to 42 min.", "r²SCAN+rVV10 single point, 54 runs: from 7 s (32 atoms, 4 k-points) to 17 s (40 atoms, 2×2×2 k-mesh) on 16 vCPUs (AMD EPYC), summing to 9.4 min.", "r²SCAN DFPT permittivity and Born charges with their ground state (8 atoms, 4×4×4 k-mesh, further k-points of its own for the field's response): 15 s on 16 vCPUs (AMD EPYC).", "phono3py and FourPhonon, phonon Boltzmann transport with three-phonon scattering and randomly sampled four-phonon processes, after a fit of force constants to given forces (8 atoms, 1,089 three-phonon q-points): 2.2 min on 16 vCPUs (AMD EPYC).", "Together these used 6.0 vCPU-hours."]}}